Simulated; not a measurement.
{"formula": "V3RuIr2", "space_group": "P4/mmm", "property": "a calculation that gave no result", "of": {"calculation": "the spins' linear response", "settings": {"transition": "Néel", "functional": "r2SCAN"}}, "method": {"name": "the spins' linear response, for the crystal as relaxed in r²SCAN", "program": "dft"}, "notes": ["The remaining notes are on the crystal's structure and ground state.", "r²SCAN can give a metal moments that are too large, or that the real one lacks, and can choose the wrong order."], "structure": {"cell": {"a": 2.789, "c": 10.53}, "sites": [["V", "1a", 0, 0, 0], ["V", "2g", 0, 0, 0.3393], ["Ru", "1d", 0.5, 0.5, 0.5], ["Ir", "2h", 0.5, 0.5, 0.1722]], "relaxed_in": "r²SCAN", "starting_structure": "a calculated one from the Alexandria database"}, "ground_state": {"method": "r²SCAN", "program": "dft", "energy_above_hull_meV_per_atom": 86, "magnetic_order": "antiferromagnetic"}, "notes_on_the_results": {"notes": ["The calculation in r²SCAN gave no ordering temperature. The response couldn't be completed, as happens where a moment dies on the finer mesh or the state is unstable, so there are no values."]}, "run_times": {"this_calculation": ["r²SCAN single point (6 atoms, 196 k-points, spin-polarised, light settings): 6 s on 4 vCPUs (AMD EPYC).", "r²SCAN single point with exchange couplings, stopped by an error (6 atoms, 1,350 k-points, spin-polarised): 2.6 min on 16 vCPUs (AMD EPYC).", "Together these used 41 vCPU-minutes."]}}